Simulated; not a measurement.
{"formula": "Ba4AgTa3O12", "space_group": "Im-3m", "property": "band gap under pressure", "method": {"name": "r²SCAN, from cells of slightly less and more volume with the shape and atoms relaxed, at 0 K", "program": "dft", "known_error": "In our tests of r²SCAN on nine mostly stiff crystals without moments, the gap's dE/d ln V was on average 1.0 eV from the measured one and its dE/dP 7 meV per GPa, though a soft crystal's error per GPa can be many times that."}, "notes": ["The slopes leave out spin–orbit coupling, which can change them.", "The remaining notes are on the crystal's structure and ground state.", "r²SCAN puts Cu's and Ag's filled d levels too high, so such a compound's gap is typically 0.8 to 1.5 eV too narrow, and can close.", "With spin–orbit coupling a gap in r²SCAN is usually too narrow, so it needn't be nearer the real one than the gap without."], "structure": {"cell": {"a": 8.354}, "sites": [["Ag", "2a", 0, 0, 0], ["Ba", "8c", 0.25, 0.25, 0.25], ["Ta", "6b", 0, 0.5, 0.5], ["O", "12d", 0.25, 0, 0.5], ["O", "12e", 0.275, 0, 0]], "relaxed_in": "r²SCAN", "starting_structure": "a calculated one from the Alexandria database"}, "values": {"gap_slope_with_pressure_meV_per_GPa": -44.2, "gap_slope_with_log_volume_eV": 6.39, "least_direct_gap_slope_with_log_volume_eV": null, "hydrostatic_bulk_modulus_GPa": 144}, "ground_state": {"method": "r²SCAN", "program": "dft", "energy_above_hull_meV_per_atom": 82, "band_gap_eV": 1.18, "band_gap_with_spin_orbit_eV": 1.06, "magnetic_order": "none"}, "notes_on_the_results": {"notes": ["With 2% less and more volume (steps of 0.02 in ln V), and the shape and atoms relaxed, the pressure changes by +3.03 and −2.74 GPa, which is a bulk modulus of 144 GPa.", "The r²SCAN gap changes by −127 meV when squeezed and by +128 meV when stretched, so dE/d ln V is 6.39 eV and dE/dP is −44.2 meV per GPa.", "The least direct gap is given no slope, since the cell folds the bands of a smaller one."]}, "run_times": {"this_property": ["r²SCAN relaxation in a fixed cell, 3 runs (20 atoms, 5×5×5 k-mesh): from 8 s (1 step) to 13 s (3 steps) on 16 vCPUs (Intel Xeon), summing to 34 s.", "r²SCAN single point with band energies, 3 runs (20 atoms, 32 k-points, bands at 9 k-points): 10 to 19 s each on 4 vCPUs (Intel Xeon), summing to 47 s.", "Together these used 12 vCPU-minutes."]}}